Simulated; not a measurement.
{"formula": "HfPdZn4", "space_group": "P6/mmm", "property": "orbital make-up of the electronic states", "method": {"name": "r²SCAN, with Löwdin's projections of the states", "program": "our DFT code", "known_error": "In our tests on 61 crystals, our DFT code and VASP agreed within 0.05 eV on a centre and 1 point on a share nine times in ten, but another choice of orbitals often changes a share by 10 to 60% of itself, and typically moves a centre by 0.1 eV, or by 0.3 for an early metal's d and 0.7 for a metal's p."}, "notes": ["Our DFT code projects the states on free atoms' orbitals, made orthogonal by Löwdin's method, and our own script averages over energy, so counts and shares are approximate.", "A shell's centre is the mean energy of the middle 80% of its filled states, over all its element's atoms, and its marks are the means around their 10% and 90% points. Its count includes its share of the bonds, so a formally empty shell has one too.", "In our tests against measurement (in arXiv:1505.05245 and arXiv:2007.11150), r²SCAN put the d states of Zn and Cd 1.6 to 3.2 eV too high.", "Energies are from the Fermi level, and states are counted down to −12 eV, or −17 for Hf 5d and Zn 3d. A shell may have gaps between its marks, so its centre is a mean and needn't be a level. Weight in a distant band can pull a mark far out, and the centre too.", "Densities of states are of both spins, and are converged to about 5%, except beside narrow peaks and in dips. Those at the Fermi level are averaged over about 0.1 eV, so beside a steep edge they take in its tail.", "The rest of the states lies in shells that aren't named, such as most elements' outer s, or in no orbital, as between the atoms. Most metals' empty p shells aren't projected on, so their neighbours' counts and shares take in part of that weight.", "These states are calculated without spin–orbit coupling, which would split Hf 5d."], "values": {"filled_shells": {"Hf 5d": {"electrons_per_atom": 3.8, "centre_eV": -2.37, "lower_mark_eV": -6.6, "upper_mark_eV": -0.4}, "Pd 4d": {"electrons_per_atom": 9.4, "centre_eV": -3.48, "lower_mark_eV": -5.2, "upper_mark_eV": -2.0}, "Zn 3d": {"electrons_per_atom": 10.0, "centre_eV": -7.66, "lower_mark_eV": -8.2, "upper_mark_eV": -7.0}}, "states_at_the_fermi_level_per_eV_per_atom": 0.26, "mean_states_per_eV_per_atom_in_ranges_from_the_fermi_level": {"−1.5 to 0 eV": 0.4, "−0.3 to 0 eV": 0.2, "0 to 0.3 eV": 0.33, "0 to 1.5 eV": 0.37}, "shares_at_the_fermi_level_percent": {"Hf 5d": 47, "Pd 4d": 12, "Zn 3d": 2, "the rest": 39}, "states_at_the_fermi_level_per_eV_per_atom_of_its_element": {"Hf 5d": 0.74, "Pd 4d": 0.19, "Zn 3d": 0.008}}, "structure": {"cell": {"a": 4.282, "c": 5.731}, "sites": [["Hf", "1a", 0, 0, 0], ["Pd", "1b", 0, 0, 0.5], ["Zn", "4h", "1/3", "2/3", 0.2637]], "relaxed_in": "r²SCAN", "starting_structure": "a calculated one from the Alexandria database"}, "ground_state": {"method": "r²SCAN", "program": "our DFT code", "energy_above_hull_meV_per_atom": 27, "magnetic_order": "none"}, "notes_on_the_results": {"notes": ["Within 1.5 eV of the Fermi level the density of states, per eV and atom and averaged over about 0.1 eV, is highest (0.63) at −0.70 eV. It stays above half of that from −2.73 to −0.33 eV, which reaches beyond those 1.5 eV. Within 1.5 eV of the Fermi level it is lowest (0.19) at −0.20 eV."]}, "run_times": {"this_property": ["Our DFT code, r²SCAN single point with density of states (6 atoms, 600 k-points, 3,888-point k-mesh for the density of states): 26 s on 4 vCPUs (AMD EPYC)."]}}